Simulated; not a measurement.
{"formula": "CrSn(PO4)2", "space_group": "P2_1/m", "property": "lattice thermal conductivity", "of": {"temperature_K": 300}, "method": {"name": "the phonons' Boltzmann equation with three-phonon, four-phonon and isotope scattering but none by spins, and wave-like tunnelling between branches, on forces from r²SCAN+U", "program": "The DFT code, phono3py 4.13 and FourPhonon 1.3, with our own scripts for the force constants", "known_error": "In our test of r²SCAN near 300 K on 44 crystals that are bonded in three dimensions, it lay typically 13% above single crystals' measured values and 50% above polycrystals', and one in ten was off by a factor of 2. None of those was a metal or a magnet, or held hydrogen."}, "notes": ["The crystal is taken as perfectly ordered, and any mixing of its elements on one kind of site, as in a solid solution, would usually lower the conductivity, and greatly if their masses differ widely.", "The conductivity is a mean over directions, for the perfect lattice as it is at 0 K, whether or not that survives to this temperature.", "The force constants were fitted to the forces in 36 randomly displaced supercells, with Born charges found by perturbation theory with PBEsol+U, on the crystal as relaxed in that, with a U of 2.8 eV on Cr.", "The strongest bonds set the cubic forces' share, which says little of a loosely held atom.", "The carriers' medians are weighted by the heat that each mode carries, and that of the free path needn't be the product of the other two. These medians follow whichever modes still carry the heat, so more scattering can raise them.", "Branches are counted from the lowest at each wavevector.", "The phonons' mesh has 315 wavevectors, and a listed mode's share of the heat is that of all its equivalent wavevectors together. The modes nearest Γ also stand for the longer waves that the mesh misses, so their shares, and those of the lowest frequencies, depend on the mesh.", "Tunnelling between branches is in the conductivity, and is left out of the shares of the heat and of the medians.", "An element's sites are numbered in the order in which the structure lists them.", "The heat capacity and the diffusivity too are the vibrations' alone.", "Wavevectors q are in the reciprocal axes of the conventional cell.", "The values leave out spin–orbit coupling.", "The remaining notes are on the crystal's structure and ground state.", "In our tests on oxides, the gap in r²SCAN with a U missed measured ones by 0.5 eV on average, and was about as often too wide as too narrow.", "r²SCAN+U can choose the wrong magnetic order, or give one to a crystal that really has none."], "values": {"conductivity_W_per_m_K": 4.5, "conductivity_by_axis_W_per_m_K": {"a": 4.5, "b": 4.6, "c": 4.3}, "principal_conductivities_W_per_m_K": [3.5, 4.6, 5.4], "isotopically_pure_conductivity_W_per_m_K": 4.5, "conductivity_in_100_nm_grains_W_per_m_K": 3.0, "conductivity_by_axis_within_one_100_nm_grain_W_per_m_K": {"a": 3.0, "b": 3.3, "c": 2.7}, "frequency_below_which_heat_is_carried_in_100_nm_grains_cm-1": {"50%": 66, "90%": 172}, "percent_of_heat_by_the_lowest_three_branches_in_100_nm_grains": 69, "lattice_thermal_diffusivity_mm2_per_s": 2.0, "isochoric_heat_capacity_MJ_per_m3_K": 2.21, "heat_carriers": {"median_free_path_nm": 37, "median_speed_km_per_s": 2.8, "median_lifetime_ps": 12, "percent_of_heat_capacity_that_carries_half_the_heat": 0.83}, "frequency_below_which_heat_is_carried_cm-1": {"50%": 53, "90%": 137}, "percent_of_heat_by_frequency_cm-1": {"0 to 25": 9, "25 to 50": 38, "50 to 75": 25, "75 to 100": 13, "100 to 125": 4, "125 to 150": 3, "150 to 175": 2, "175 to 200": 1, "200 to 225": 1, "over 225": 4}, "percent_of_heat_by_branch": {"1": 25, "2": 34, "3": 20, "4": 5, "5": 3, "6": 1, "7 to 72": 12}, "modes_that_carry_the_most_heat": [{"branch": 2, "at": "q = (0, 1/7, 0)", "equivalent_wavevectors": 2, "frequency_cm-1": 26, "speed_km_per_s": 3.2, "lifetime_ps": 94, "percent_of_heat": 4.2}, {"branch": 2, "at": "q = (0, 1/7, 1/5)", "equivalent_wavevectors": 4, "frequency_cm-1": 41, "speed_km_per_s": 3.8, "lifetime_ps": 33, "percent_of_heat": 3.2}, {"branch": 3, "at": "q = (1/9, 0, 0)", "equivalent_wavevectors": 2, "frequency_cm-1": 36, "speed_km_per_s": 4.6, "lifetime_ps": 36, "percent_of_heat": 3.0}, {"branch": 2, "at": "q = (0, 0, 1/5)", "equivalent_wavevectors": 2, "frequency_cm-1": 22, "speed_km_per_s": 3.3, "lifetime_ps": 79, "percent_of_heat": 2.9}, {"branch": 2, "at": "q = (1/9, 1/7, 0)", "equivalent_wavevectors": 4, "frequency_cm-1": 38, "speed_km_per_s": 3.3, "lifetime_ps": 34, "percent_of_heat": 2.6}, {"branch": 2, "at": "q = (1/9, 0, 0)", "equivalent_wavevectors": 2, "frequency_cm-1": 23, "speed_km_per_s": 3.4, "lifetime_ps": 51, "percent_of_heat": 2.3}, {"branch": 1, "at": "q = (1/9, 1/7, −1/5)", "equivalent_wavevectors": 4, "frequency_cm-1": 38, "speed_km_per_s": 3.1, "lifetime_ps": 33, "percent_of_heat": 2.0}, {"branch": 2, "at": "q = (1/9, 0, −1/5)", "equivalent_wavevectors": 2, "frequency_cm-1": 28, "speed_km_per_s": 3.2, "lifetime_ps": 57, "percent_of_heat": 1.9}], "heat_capacity_weighted_anharmonic_linewidth_percent_of_frequency": 1.9, "cubic_forces_at_classical_thermal_displacements_percent_of_harmonic": 13, "four_phonon_percent_of_heat_carrying_phonons_scattering": 10, "tunnelling_percent_of_conductivity": 6}, "structure": {"cell": {"a": 4.934, "b": 6.034, "c": 9.96, "beta": 91.54}, "sites": [["Cr", "2e", 0.0912, 0.25, 0.2181], ["Sn", "2e", 0.4387, 0.25, 0.7174], ["P", "2e", 0.6085, 0.25, 0.4087], ["P", "2e", 0.8823, 0.25, 0.904], ["O", "2e", 0.1834, 0.25, 0.8701], ["O", "2e", 0.3051, 0.25, 0.3895], ["O", "2e", 0.6856, 0.25, 0.5597], ["O", "2e", 0.8532, 0.25, 0.053], ["O", "4f", 0.2741, 0.5554, 0.1687], ["O", "4f", 0.2556, 0.5457, 0.6591]], "relaxed_in": "r²SCAN+U (U = 1 eV on Cr)", "starting_structure": "a calculated one from the Materials Project"}, "ground_state": {"method": "r²SCAN+U", "program": "dft", "energy_above_hull_meV_per_atom": 95, "magnetic_order": "antiferromagnetic"}, "notes_on_the_results": {"notes": ["The direction of the lowest principal value lies 41° from c.", "The forces are those of the antiferromagnetic state that was calculated, at 0 K. Its spins or orbitals then have less symmetry than the crystal, so the fit averages the force constants over their domains, and misses the harmonic forces by 0.6%. Heat that the spins carry is left out, and so is their scattering of phonons. That scattering would lower the lattice's part, above all where the spins are disordered. In our test at 300 K, MnF₂, MnO and MnTe, and NiO and Fe₂O₃ with a U, came out at 0.7 to 1.4 times their measured conductivities, but Cr₂O₃ at 3.4 times.", "The conductivity would be 12% higher without four-phonon scattering, and 1% lower in the relaxation-time approximation.", "Our own correction for the longest sound waves, which phono3py's mesh samples poorly, gives 15% of the conductivity.", "The grains' walls are taken to scatter every phonon. The conductivity in grains includes 0.25 W/(m K) of tunnelling, which was calculated again with the walls' scattering added to the modes' widths. The values by axis within one grain include tunnelling.", "Tunnelling isn't calculated again for the mean values without four-phonon scattering and with one isotope of each element, but is held at 0.25 W/(m K).", "By the fitted force constants, the lowest optical mode at Γ is 61 cm⁻¹, moving the atoms mostly along a, with 39% of its kinetic energy on O (17% on O5), 37% on Sn and 16% on P (12% on P2); and the lowest mode of the waves that double the cell, at q = (0, 0, 1/2), is 39 cm⁻¹, moving the atoms mostly along a, with 36% of its kinetic energy on O (13% on O5), 35% on Sn, 17% on P (11% on P2) and 12% on Cr. Under 40 cm⁻¹ the fit can be off by tens of cm⁻¹, and can hide a weak instability. A mode can be low because its atoms are heavy, so these shares needn't show which atom is held most loosely.", "A separate calculation of its harmonic spectrum, by frozen waves, found no imaginary mode at its own wavevectors."]}, "run_times": {"this_property": ["Drawing of randomly displaced supercells: 4 s on 4 vCPUs (AMD EPYC).", "r²SCAN+U single point, 40 runs (spin-polarised): from 55 s (192 atoms, 3 k-points) to 8.7 min (240 atoms, 6 k-points) on 16 vCPUs, summing to 2.1 h.", "PBEsol+U single point, 3 runs (48 atoms, spin-polarised): from 22 s to 32 s (both of those: 18 k-points) on 16 vCPUs (Intel Xeon), summing to 84 s.", "PBEsol+U search for the lowest filling of the orbitals (48 atoms, 9 k-points, spin-polarised, light settings): 15 s on 16 vCPUs (Intel Xeon).", "PBEsol+U relaxation (48 atoms, 32 k-points, spin-polarised, 8 steps): 55 s on 16 vCPUs (Intel Xeon).", "PBEsol+U single point with band energies, 2 runs (48 atoms, 64 k-points, spin-polarised): 77 s (bands at 23 k-points) and 2.6 min (bands at 155 k-points) on 16 vCPUs (Intel Xeon).", "PBEsol+U DFPT permittivity and Born charges with their ground state (48 atoms, 64 k-points, further k-points of its own for the field's response, spin-polarised): 7.8 min on 16 vCPUs (Intel Xeon).", "phono3py and FourPhonon, phonon Boltzmann transport with three-phonon scattering and randomly sampled four-phonon processes, after a fit of force constants to given forces (24 atoms, 315 three-phonon q-points): 9.5 min on 16 vCPUs (AMD EPYC).", "Together these used 41 vCPU-hours."]}}